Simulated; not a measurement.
{"formula": "WSe4Cl", "space_group": "P-1", "property": "relaxed structure and formation energy", "method": {"name": "r²SCAN+rVV10", "program": "our DFT code", "known_error": "On crystals of molecules or chains in our tests, it missed measured formation enthalpies by 0.07 eV per atom and volumes by 3% on average. Its competing phases and elements may have used any of our builds. Put on one zero, their energies agreed within 0.13 meV per atom in nine of ten, but about one magnetic run in fifty ended in another state."}, "notes": ["The values with spin–orbit coupling rest on a further run, with no atom moved. All the others leave it out. In our tests on six compounds, our DFT code and VASP differed by 0.01 eV per atom on average in the coupling's effect on the formation energy.", "The hull is built from a list of measured and predicted phases of these elements, in the same method. Most of those were relaxed by a learned potential and then loosely by DFT, which in a few left the potential's cell as it was.", "In our tests the cohesive energies of 22 transition metals missed by 0.4 eV per atom on average, and a compound carries its elements' errors in proportion.", "A label such as Se1 counts that element's sites, in the structure's order.", "The formation energy is relative to bcc W, trigonal Se and Cl₂ molecules.", "Our list of phases has no other structure of this formula, so none was compared.", "The gap in r²SCAN+rVV10 is typically 20 to 30% too narrow, by our tests."], "structure": {"cell": {"a": 6.364, "b": 7.264, "c": 8.048, "alpha": 111.8, "beta": 113.41, "gamma": 101.45}, "sites": [["W", "2i", 0.2218, 0.0009, 0.0009], ["Se", "2i", 0.0676, 0.8634, 0.1975], ["Se", "2i", 0.1743, 0.3418, 0.1951], ["Se", "2i", 0.2991, 0.8016, 0.6926], ["Se", "2i", 0.4072, 0.7051, -0.0498], ["Cl", "2i", 0.3213, 0.1749, 0.5742]], "relaxed_in": "r²SCAN+rVV10", "before_relaxation": {"source": "a calculated one from the Open Quantum Materials Database", "space_group": "P-1", "cell": {"a": 6.414, "b": 8.031, "c": 8.039, "alpha": 112.27, "beta": 113.51, "gamma": 97.93}, "sites": [["W", "2i", 0.2232, 0.0003, 0.0003], ["Se", "2i", 0.1056, 0.92, 0.2386], ["Se", "2i", 0.1244, 0.305, 0.1444], ["Se", "2i", 0.3164, 0.7926, 0.7051], ["Se", "2i", 0.4593, 0.754, 0.0038], ["Cl", "2i", 0.336, 0.2265, 0.5955]]}}, "values": {"formation_energy_eV_per_atom": -0.442, "energy_above_hull_meV_per_atom": 32, "cohesive_energy_eV_per_atom": 3.86, "band_gap_eV": 1.3, "gap_is_direct": false, "least_direct_gap_eV": 1.55, "density_g_per_cm3": 6.13, "volume_Å3_per_atom": 24.14, "magnetic_order": "none", "formation_energy_with_spin_orbit_eV_per_atom": -0.429, "band_gap_with_spin_orbit_eV": 1.27, "least_direct_gap_with_spin_orbit_eV": 1.54, "dimensions_of_bonding": 1, "is_polar": false, "nearest_neighbours_Å": {"Se–Se": 2.32, "W–Se": 2.54, "Se–Cl": 2.55}, "neighbours": {"W": "8 Se at 2.54 to 2.66 Å and 1 W at 2.81 Å", "Se1": "1 Se at 2.51 Å, 2 W at 2.54 and 2.55 Å and 1 Cl at 2.55 Å", "Se2": "1 Se at 2.51 Å and 2 W at 2.54 Å", "Se3": "1 Se at 2.32 Å and 2 W at 2.66 Å", "Se4": "1 Se at 2.32 Å and 2 W at 2.63 Å", "Cl": "1 Se at 2.55 Å"}, "lowest_mixture_of_other_formulas": [{"formula": "WSe2", "space_group": "P6_3/mmc", "share_of_atoms": 0.417, "formation_energy_eV_per_atom": -0.614, "structure_is_from": "the Materials Project"}, {"formula": "Se", "share_of_atoms": 0.389}, {"formula": "WCl6", "space_group": "R-3", "share_of_atoms": 0.194, "formation_energy_eV_per_atom": -1.119, "structure_is_from": "the Materials Project"}], "energy_above_that_mixture_meV_per_atom": 32}, "notes_on_the_results": {"notes": ["DFT reaches this structure both by itself and after a learned potential has taken the relaxation's first steps. No distortion of lower symmetry was looked for, except any that an order of spins or orbitals brings, so the crystal may be unstable against one.", "The strongest bonds, judged by their lengths, form chains, and the shortest contact between those is Se–Cl at 3.17 Å.", "No moments survive from a start with parallel spins.", "The band gap is indirect, from the zone-boundary point k = (0, 0.5, 0) to a point near k = (0.4, 0.4, −0.69). The least direct gap lies at a point near k = (0.37, −0.58, 0.31). Here k is in the reciprocal axes of the conventional cell."]}, "run_times": {"relaxation_and_ground_state": ["The learned potential PET-MAD, first guess at the structure, which DFT may not use (12 atoms): 19 s on 4 vCPUs (AMD EPYC).", "Our DFT code, r²SCAN+rVV10 single point, 2 runs (12 atoms, 36 k-points, spin-polarised): 9 to 10 s each on 16 vCPUs (Intel Xeon).", "Our DFT code, r²SCAN+rVV10 single point (12 atoms, 3×3×3 k-mesh): 17 s on 4 vCPUs (Intel Xeon).", "Our DFT code, r²SCAN+rVV10 relaxation, 5 runs (12 atoms): from 10 s (36 k-points, 2 steps) to 33 s (36 k-points, 12 steps) on 16 vCPUs (Intel Xeon), summing to 1.8 min.", "Our DFT code, r²SCAN+rVV10 single point with band energies, 3 runs (12 atoms, 36 k-points): from 10 s (bands at 45 k-points) to 17 s (bands at 67 k-points) on 16 vCPUs, summing to 39 s.", "Our DFT code, r²SCAN+rVV10+SOC single point with band energies (12 atoms, 3×3×3 k-mesh, bands at 16 k-points): 17 s on 16 vCPUs (Intel Xeon).", "Together these used 51 vCPU-minutes."]}}